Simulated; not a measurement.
{"formula": "Y3Pd2Au3", "space_group": "P-62m", "property": "Mössbauer parameters", "of": {"nucleus": "197Au"}, "method": {"name": "r²SCAN", "program": "dft", "known_error": "Those of linear gold(I) were 11 to 38% too small, and those of square-planar gold(III) up to 1.9 mm/s off, most of all where the measured one is near zero."}, "notes": ["Spin–orbit coupling is left out, which can move the gradients at and beside Au. In our tests it moved some heavy elements' by next to nothing, and Bi's in Bi₂Se₃ by over half.", "The line was fitted to shifts from −1.47 to +2.45 mm/s, so one outside that range may be further off."], "values": {"sites": {"Au": {"isomer_shift_mm_per_s": null, "quadrupole_splitting_mm_per_s": 3.23, "Vzz_1e21_V_per_m2": 30.2, "asymmetry": 0.19, "Vzz_axis": "along c"}}}, "structure": {"cell": {"a": 7.307, "c": 3.676}, "sites": [["Y", "3f", 0.3902, 0, 0], ["Pd", "2d", "1/3", "2/3", 0.5], ["Au", "3g", 0.764, 0, 0.5]], "relaxed_in": "r²SCAN", "starting_structure": "a calculated one from the Alexandria database"}, "ground_state": {"method": "r²SCAN", "program": "dft", "energy_above_hull_meV_per_atom": 14, "magnetic_order": "none"}, "notes_on_the_results": {"notes": ["The parameters are for atoms at rest. Velocities are for the γ ray of 77.3 keV. The splitting has the sign of eQVzz, for the ground level's tabulated quadrupole moment Q of +547 mb (Stone, IAEA, INDC(NDS)-0833, 2021).", "At Au the isomer shift comes out as +4.87 mm/s.", "By Löwdin's projections in the DFT code, Au's d orbitals hold 9.66 electrons, and dxy + dx²−y² − (dxz + dyz)/2 − dz² is −0.03, with z along the axis of Vzz. These counts move charge from anions to cations, so they compare only between sites with like neighbours, and to about 0.03 electron. A positive imbalance makes Vzz more positive, but uneven p orbitals, which aren't counted, often outweigh it.", "The isomer shift is against a source in Pt, from the density at the nucleus by a straight line that is fitted to the measured shifts of 12 sites. It misses those by nearly a fifth of their range, so the shift isn't given as a value."]}, "run_times": {"this_property": ["r²SCAN single point with electric field gradients (8 atoms, 2,662 k-points): 71 s on 4 vCPUs (Intel Xeon).", "r²SCAN single point with electric field gradients on a coarser k-mesh as a check (8 atoms, 1,377 k-points): 94 s on 4 vCPUs (Intel Xeon).", "r²SCAN single point (8 atoms, 686 k-points): 29 s on 4 vCPUs (AMD EPYC).", "Together these used 13 vCPU-minutes."]}}